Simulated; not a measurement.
{"formula": "Sc6Ru5Pd", "space_group": "Immm", "property": "orbital make-up of the electronic states", "method": {"name": "r²SCAN, with Löwdin's projections of the states", "program": "our DFT code", "known_error": "In our tests on 61 crystals, our DFT code and VASP agreed within 0.05 eV on a centre and 1 point on a share nine times in ten, but another choice of orbitals often changes a share by 10 to 60% of itself, and typically moves a centre by 0.1 eV, or by 0.3 for an early metal's d and 0.7 for a metal's p."}, "notes": ["Our DFT code projects the states on free atoms' orbitals, made orthogonal by Löwdin's method, and our own script averages over energy, so counts and shares are approximate.", "A shell's centre is the mean energy of the middle 80% of its filled states, over all its element's atoms, and its marks are the means around their 10% and 90% points. Its count includes its share of the bonds, so a formally empty shell has one too.", "Energies are from the Fermi level, and states are counted down to −12 eV, or −17 for Sc 3d. A shell may have gaps between its marks, so its centre is a mean and needn't be a level. Weight in a distant band can pull a mark far out, and the centre too.", "Densities of states are of both spins, and are converged to about 5%, except beside narrow peaks and in dips. Those at the Fermi level are averaged over about 0.1 eV, so beside a steep edge they take in its tail.", "The rest of the states lies in shells that aren't named, such as most elements' outer s, or in no orbital, as between the atoms. Most metals' empty p shells aren't projected on, so their neighbours' counts and shares take in part of that weight.", "The d shell of Sc is wide enough to take in part of the neighbours' states, so its weight in the filled states and at the Fermi level can be too high."], "structure": {"cell": {"a": 4.535, "b": 6.423, "c": 13.564}, "sites": [["Sc", "4g", 0, 0.2414, 0], ["Sc", "8l", 0, 0.2545, 0.3303], ["Ru", "2b", 0, 0.5, 0.5], ["Ru", "4i", 0, 0, 0.1667], ["Ru", "4j", 0.5, 0, 0.3352], ["Pd", "2c", 0.5, 0.5, 0]], "relaxed_in": "r²SCAN", "starting_structure": "a calculated one from the Alexandria database"}, "values": {"filled_shells": {"Sc 3d": {"electrons_per_atom": 1.8, "centre_eV": -1.89, "lower_mark_eV": -3.5, "upper_mark_eV": -0.5}, "Ru 4d": {"electrons_per_atom": 7.6, "centre_eV": -1.71, "lower_mark_eV": -3.1, "upper_mark_eV": -0.6}, "Pd 4d": {"electrons_per_atom": 9.3, "centre_eV": -3.6, "lower_mark_eV": -4.1, "upper_mark_eV": -2.1}}, "states_at_the_fermi_level_per_eV_per_atom": 0.51, "mean_states_per_eV_per_atom_in_ranges_from_the_fermi_level": {"−1.5 to 0 eV": 1.33, "−0.3 to 0 eV": 0.6, "0 to 0.3 eV": 0.51, "0 to 1.5 eV": 0.37}, "shares_at_the_fermi_level_percent": {"Sc 3d": 42, "Ru 4d": 29, "Pd 4d": 2, "the rest": 27}, "states_at_the_fermi_level_per_eV_per_atom_of_its_element": {"Sc 3d": 0.43, "Ru 4d": 0.35, "Pd 4d": 0.098}}, "ground_state": {"method": "r²SCAN", "program": "our DFT code", "energy_above_hull_meV_per_atom": 0, "magnetic_order": "none"}, "notes_on_the_results": {"notes": ["Within 1.5 eV of the Fermi level the density of states, per eV and atom and averaged over about 0.1 eV, is highest (2.09) at −1.45 eV. It stays above half of that from −2.98 to −0.38 eV, which reaches beyond those 1.5 eV. Within 1.5 eV of the Fermi level it is lowest (0.18) at +0.90 eV."]}, "run_times": {"this_property": ["Our DFT code, r²SCAN single point with density of states (12 atoms, 8×8×8 k-mesh, 15×15×15 k-mesh for the density of states): 56 s on 16 vCPUs (AMD EPYC)."]}}